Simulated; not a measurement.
{"formula": "C6H6Cl3N3O2", "space_group": "P2_1/c", "property": "orbital make-up of the electronic states", "method": {"name": "r²SCAN+rVV10, with Löwdin's projections of the states", "program": "our DFT code", "known_error": "In our tests on 61 crystals, our DFT code and VASP agreed within 0.05 eV on a centre and 1 point on a share nine times in ten, but another choice of orbitals often changes a share by 10 to 60% of itself, and typically moves a centre by 0.1 eV, or by 0.3 for an early metal's d and 0.7 for a metal's p."}, "notes": ["Our DFT code projects the states on free atoms' orbitals, made orthogonal by Löwdin's method, and our own script averages over energy, so counts and shares are approximate.", "A shell's centre is the mean energy of the middle 80% of its filled states, over all its element's atoms, and its marks are the means around their 10% and 90% points. Its count includes its share of the bonds, so a formally empty shell has one too.", "Energies are from the valence-band top, and states are counted down to −12 eV. A shell may have gaps between its marks, so its centre is a mean and needn't be a level. Weight in a distant band can pull a mark far out, and the centre too.", "The shares of the highest filled and the lowest empty state are means over any states that are degenerate with them. Those within 0.3 eV can differ, since a flatter band nearby can outweigh that state.", "The rest of the states lies in shells that aren't named, such as most elements' outer s, or in no orbital, as between the atoms.", "The remaining notes are on the crystal's structure and ground state.", "In a crystal of molecules, the gap in r²SCAN+rVV10 was typically 35 to 45% narrower than by G₀W₀ in our tests."], "caution": "Some of these results are doubtful; see the notes after them.", "values": {"filled_shells": {"C 2p": {"electrons_per_atom": 2.4, "centre_eV": -5.6, "lower_mark_eV": -10.1, "upper_mark_eV": -1.7}, "H 1s": {"electrons_per_atom": 0.6, "centre_eV": -6.7, "lower_mark_eV": -10.6, "upper_mark_eV": -3.7}, "O 2p": {"electrons_per_atom": 4.7, "centre_eV": -2.74, "lower_mark_eV": -6.6, "upper_mark_eV": -0.4}, "N 2p": {"electrons_per_atom": 3.9, "centre_eV": -5.05, "lower_mark_eV": -10.6, "upper_mark_eV": -0.4}, "Cl 3p": {"electrons_per_atom": 5.0, "centre_eV": -2.73, "lower_mark_eV": -6.5, "upper_mark_eV": -1.1}}, "shares_within_0.3_eV_of_the_valence_band_top_percent": {"N 2p": 59, "C 2p": 32, "O 2p": 4, "Cl 3p": 3, "the rest": 1}, "shares_within_0.3_eV_of_the_conduction_band_bottom_percent": {"C 2p": 64, "N 2p": 29, "Cl 3p": 1, "the rest": 5}, "shares_of_the_highest_filled_state_percent": {"N 2p": 57, "C 2p": 28, "O 2p": 10, "Cl 3p": 3, "the rest": 1}, "shares_of_the_lowest_empty_state_percent": {"C 2p": 64, "N 2p": 29, "O 2p": 1, "Cl 3p": 1, "the rest": 5}}, "structure": {"cell": {"a": 8.243, "b": 11.164, "c": 10.635, "beta": 104.19}, "sites": [["C", "4e", 0.1585, 0.0989, 0.1918], ["C", "4e", 0.1625, 0.7434, 0.051], ["C", "4e", 0.1746, 0.5377, 0.1042], ["C", "4e", 0.264, 0.723, 0.9689], ["C", "4e", 0.3206, 0.6055, 0.9622], ["C", "4e", 0.3211, 0.1208, 0.1421], ["H", "4e", 0.0401, 0.6663, 0.1799], ["H", "4e", 0.0426, 0.0335, 0.7275], ["H", "4e", 0.116, 0.6692, 0.5697], ["H", "4e", 0.1641, 0.1342, 0.6629], ["H", "4e", 0.3019, 0.7047, 0.4149], ["H", "4e", 0.4062, 0.5848, 0.9022], ["O", "4e", 0.0976, 0.1915, 0.2282], ["O", "4e", 0.1066, 0.5055, 0.6856], ["N", "4e", 0.1217, 0.0497, 0.6679], ["N", "4e", 0.1196, 0.6513, 0.1179], ["N", "4e", 0.2784, 0.5147, 0.0275], ["Cl", "4e", 0.2559, 0.1769, 0.9804], ["Cl", "4e", 0.4518, 0.2295, 0.2405], ["Cl", "4e", 0.4404, 0.5112, 0.6446]], "relaxed_in": "r²SCAN+rVV10", "starting_structure": "a measured one from the Crystallography Open Database"}, "ground_state": {"method": "r²SCAN+rVV10", "program": "our DFT code", "energy_above_hull_meV_per_atom": 223, "magnetic_order": "none"}, "notes_on_the_results": {"notes": ["What a shell has below the lowest energy that is counted, as in the 2s bands of N, O and F, is left out, so its count can be short. That limit may run through a band here, so the marks and centres of C 2p, H 1s and N 2p may depend on it.", "The remaining notes are on the crystal's structure and ground state.", "Its volume ends 7% smaller than in the measured structure from which it began. The calculation leaves out thermal and zero-point expansion."]}, "run_times": {"this_property": ["Our DFT code, r²SCAN+rVV10 single point with density of states (80 atoms, 36 k-points, 210-point k-mesh for the density of states): 2.7 min on 16 vCPUs (Intel Xeon)."]}}